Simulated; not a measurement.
{"film": "amorphous In–Ga–Zn oxide (In:Ga:Zn = 1:3:6)", "defect": "one H in an oxygen vacancy", "method": "Plane-wave PAW DFT in VASP 6.6.1, with the potentials In_d, Ga_d_GW, Zn, O and H, at 450 eV, in a periodic amorphous cell of about 72 metal atoms, made self-consistent at the one k-point (¼, ¼, ¼). Each run begins with a rough one in PBEsol, which in a charged cell gives a BRMIX warning, as it starts from neutral atoms. Every run is a single point at a structure that r²SCAN relaxed in our DFT code, in a cell that a learned potential had quenched. A defect's structure is a minimum from a search about one site. It needn't be the lowest there, nor its charge the stable one. The cell has one defect for about 100 O, and a uniform background cancels any charge. Its O are matched to the perfect film's by the least movement, which also names any vacant site, and a distance from the defect is from the nearest of that site and its H. r²SCAN and LAK are meta-GGAs, and HSE06 is a screened hybrid. A shift is a core electron's binding energy, as XPS sees it, less its element's mean in the perfect cell. An initial-state shift has no hole, and is that of the depth of r²SCAN's 1s level, for the metals too. A shift with the hole comes from the cost in total energy of taking an electron from one atom's O 1s, In 3d, Ga 2p or Zn 2p shell and out of the cell, while the valence electrons relax, without spin, and the atoms and the other core electrons are held. That cost less the 1s level's depth is set against its mean over eight O, or two atoms of that metal, drawn at random from the perfect cell, and the difference is added to the initial-state shift. A defect's cell is aligned with the perfect one on the levels of the half of the atoms that lie furthest from the defect. The atoms described are any hydroxyl's O, the nearest metal to any H on metal and, where electrons are trapped, the nearby metal or pair of metals whose spheres gain most s electrons in r²SCAN. Beside an H, those must also match the metals that hold the electrons in our DFT code. If that leaves no O or no metal, the most changed one is added, which is that within 4 Å whose 1s level the defect moves most, up or down. In, Ga and Zn count as bonded to O within 2.65, 2.35 and 2.5 Å, and to H within 2.45, 2.2 and 2.25, and H to O within 1.3.", "film's_making": "The film is modelled by 8 cubic, periodic and stoichiometric cells of 154 atoms, with no surface and no hydrogen of their own. A learned potential cooled each from a melt, at 10 K/ps from 1,900 to 700 K, at no pressure. r²SCAN relaxed the cells to zero pressure, though a cube keeps a shear stress of about 1 GPa, and aged them: it put a vacancy (neutral, and +2) or a proton at each O, or a hydride beside each metal atom, relaxed, undid that and relaxed again, and kept any form that was over 0.04 eV lower with no O–O or metal–metal bond. A wider search can still find lower ones. A sputtered or ALD film isn't made so, and its structure may differ.", "known_errors": "An initial-state shift can have the wrong sign beside a defect: in our first 450 or so defects, r²SCAN's hole added 0.4 to 1.0 eV at a hydroxyl, and took 0.3 to 1.0 eV from a metal with trapped electrons, 0.2 ± 0.1 from a hydride's metal and 0.1 ± 0.2 from an O beside a vacancy. Beside a charged defect that was alone, with no free carriers, the shifts would be roughly 0.2 eV higher for each positive charge and lower for each negative one, which can be 100% of them, and that isn't added. The few drawn atoms leave the zero of the shifts with a hole unsure by about 0.04 eV, or 8% of a shift of 0.5 eV. In five defects' cells, a cutoff of 600 eV or four k-points moved r²SCAN's shifts by at most 0.01 eV, or 2% of their mean size. Between gases, such shifts were within about 5% of those of PySCF with all electrons, though each metal had only two or three gases. No larger cell was tried, and no second code has repeated a film.", "lab_check": "Against hydroxyls' measured O 1s shifts in eight crystalline hydroxides and oxyhydroxides, r²SCAN's were 14% (0.16 eV) off on average, mostly too small, which passes our bar of 25%. LAK's and HSE06's were 12% off. In amorphous InGaZnO₄, ZnGa₂O₄ and ZnAl₂O₄, seven separations of O 1s from a metal's line, less the same in that metal's own oxide, were 92% (0.23 eV) off in r²SCAN, which misses that bar, though the sources themselves scatter by 0.1 to 0.3 eV. The shifts of metal–metal bonds in GaSe and InSe had the right sign and were 33% too small, but are too few for a test. No shift at a vacancy or a hydride was checked.", "series": "XPS shifts: single H atoms in oxygen vacancies in amorphous In–Ga–Zn oxide (In:Ga:Zn = 1:3:6)", "cell": {"name": "cell 6, site 73", "atoms_with_no_defect": "In7 Ga21 Zn42 O84", "side_Å": 12.43, "film's_density_g/cm³": 5.44}, "charge": "−1", "hydrogen_is": "H on metal", "metals_about_the_vacant_site_in_the_perfect_film": "Ga2Zn2", "atoms_within_4_Å_of_the_defect_or_described_below,_by_their_numbers_in_this_cell,_xyz_in_Å": "the vacant site: 0.18 -0.52 -0.31; H 153: 0.00 0.00 0.00; Zn 58: -0.28 -0.58 1.48; Zn 42: -0.63 1.27 -1.21; O 97: -1.59 -0.13 -2.16; O 138: 1.57 -0.01 -2.47; Ga 15: -1.63 -1.90 -1.80; O 139: -1.60 2.33 0.20; O 82: 2.47 -2.27 -0.52; O 84: -2.17 0.01 1.92; O 116: 1.42 -0.60 2.53; O 114: 0.01 -2.70 -2.35; Ga 16: 3.04 -0.68 -1.43; O 142: 3.09 0.63 -0.07; O 146: 1.24 2.47 -1.62; O 112: -0.55 -2.38 2.30; Ga 26: 1.41 -3.50 -1.38; Ga 19: 2.48 2.34 -0.23; Ga 9: -2.20 1.87 1.90; Zn 49: 0.98 -1.41 -3.57; O 105: -2.54 -2.78 -0.55; Zn 50: 3.12 0.04 1.78; O 140: 1.64 3.06 1.17; Zn 62: -0.20 3.54 1.09; Zn 53: -1.99 -3.23 1.23; Zn 59: 1.42 -2.55 2.73; O 126: -1.20 2.93 -2.39; Ga 14: 1.82 1.65 -3.21; Zn 41: 4.78 -0.78 -3.04", "about_this_form": ["In r²SCAN this form's highest filled level lies over the conduction edge or within 0.3 eV of it, so in a larger cell the band may take its electrons.", "Its H is bonded as at charge +1, and metals nearby trap the two further electrons. Except in Ga-rich films with no In, such forms nearly always lie over their site's form at +1 in HSE06, even with the Fermi level at the conduction edge."], "atoms": [{"line": "O 1s of atom 138", "is": "the most changed O within 4 Å", "neighbours_(and_how_many_O_each_metal_has)": "Ga at 1.84 Å (4 O), Zn at 1.87 Å (4 O), Ga at 1.93 Å (3 O)", "from_the_defect_Å": 2.63, "in_the_perfect_film": "Ga at 1.89 Å (4 O), Ga at 1.90 Å (4 O), Zn at 1.94 Å (4 O), Zn at 2.50 Å (4 O)", "moved_from_there_Å": 0.72, "initial-state_shift_in_r²SCAN_eV": 0.05, "of_which_the_change_from_the_perfect_film_eV": -1.0, "shift_with_the_hole_eV": {"r²SCAN": -0.01, "LAK": -0.02, "HSE06": -0.02}}, {"line": "Zn 2p of atom 58", "is": "the nearest metal to an H on metal", "neighbours": "O at 1.99, 2.00 and 2.03 Å; H at 1.61 Å; nearest metal Zn at 2.89 Å", "from_the_defect_Å": 1.61, "in_the_perfect_film": "O at 1.96, 1.96, 1.98 and 1.99 Å; nearest metal Zn at 2.86 Å", "moved_from_there_Å": 0.16, "initial-state_shift_in_r²SCAN_eV": 0.58, "of_which_the_change_from_the_perfect_film_eV": 0.33, "shift_with_the_hole_eV": {"r²SCAN": 0.32, "LAK": 0.31, "HSE06": 0.32}}, {"line": "Ga 2p of atom 16", "is": "a metal with a share of the trapped electrons", "neighbours": "O at 1.89, 1.92 and 1.93 Å; nearest metal Zn at 2.37 Å", "from_the_defect_Å": 3.08, "in_the_perfect_film": "O at 1.82, 1.83, 1.87 and 1.90 Å; nearest metal Ga at 3.05 Å", "moved_from_there_Å": 1.25, "s_electrons_gained_in_r²SCAN": 0.14, "initial-state_shift_in_r²SCAN_eV": -0.21, "of_which_the_change_from_the_perfect_film_eV": -0.72, "shift_with_the_hole_eV": {"r²SCAN": -0.68, "LAK": -0.71, "HSE06": -0.74}}, {"line": "Zn 2p of atom 41", "is": "a metal with a share of the trapped electrons", "neighbours": "O at 2.00, 2.04 and 2.09 Å; nearest metal Ga at 2.37 Å", "from_the_defect_Å": 5.36, "in_the_perfect_film": "O at 1.91, 1.92, 1.94 and 2.50 Å; nearest metal Zn at 2.98 Å", "moved_from_there_Å": 0.18, "s_electrons_gained_in_r²SCAN": 0.1, "initial-state_shift_in_r²SCAN_eV": 0.51, "of_which_the_change_from_the_perfect_film_eV": 0.08, "shift_with_the_hole_eV": {"r²SCAN": -0.1, "LAK": -0.13, "HSE06": -0.18}}], "other_atoms_within_4_Å": {"columns": "the atom (and its neighbours), its distance from the defect in Å, its initial-state shift in r²SCAN, and the change in that from the perfect film, in eV", "rows": ["Zn 42 (4 O and 1 H, was 5 O) 1.87 0.12 0.16", "O 97 (GaZn2) 2.60 -0.21 0.17", "Ga 15 (4 O) 2.72 0.21 0.20", "O 139 (GaZn3) 2.83 -0.23 -0.19", "O 82 (Ga2Zn) 2.89 0.12 -0.38", "O 84 (Ga2Zn) 2.90 0.32 -0.28", "O 116 (Zn4) 2.96 -0.09 -0.15", "O 114 (Ga2Zn2) 2.99 0.73 -0.10", "O 142 (Ga2Zn) 3.13 -0.01 -0.45", "O 146 (InGa2Zn) 3.20 0.42 -0.48", "O 112 (GaZn3) 3.28 0.19 0.08", "Ga 26 (4 O) 3.40 0.08 -0.09", "Ga 19 (4 O) 3.42 -0.21 -0.24", "Ga 9 (4 O) 3.45 -0.46 -0.08", "Zn 49 (4 O) 3.47 0.05 -0.30", "O 105 (GaZn2) 3.54 -0.20 0.19", "Zn 50 (4 O) 3.59 -0.20 -0.16", "O 140 (GaZn2) 3.67 -0.63 -0.10", "Zn 62 (4 O) 3.71 -0.27 -0.12", "Zn 53 (4 O) 3.79 -0.19 0.07", "Zn 59 (4 O) 3.86 0.28 0.05", "O 126 (In2Zn2) 3.97 -0.43 -0.16", "Ga 14 (4 O) 3.98 0.01 -0.34"]}, "initial-state_shifts_in_r²SCAN_of_the_cell's_83_O": {"mean_change_from_the_perfect_film_of_the_13_within_4_Å_eV": -0.22, "greatest_eV": {"here": 0.73, "at_the_same_sites_in_the_perfect_film": 1.05}, "number_over_+0.8_eV": {"here": 0, "at_the_same_sites_in_the_perfect_film": 3}}, "rough_addition_to_the_shifts_beside_the_defect_if_it_were_alone,_with_no_background_or_free_carriers,_as_a_point_charge_in_the_film's_calculated_static_permittivity_eV": -0.24, "mean_seconds_for_one_hole_on_16_vCPUs,_with_the_last_two_starting_from_r²SCAN's_orbitals": {"the start in PBEsol": 203, "r²SCAN": 261, "LAK": 358, "HSE06": 2204}, "run_times": ["r²SCAN ground state, with core levels and field gradients, in VASP, 2 runs (154 atoms): 434 to 486 s each on 16 vCPUs (AMD EPYC, Intel Xeon).", "single points with a core hole in r²SCAN, then LAK, then HSE06, in VASP, 4 runs (154 atoms): 2,360 to 3,849 s each on 16 vCPUs (AMD EPYC, Intel Xeon).", "LAK ground state, with core levels and field gradients, in VASP (154 atoms): 806 s on 16 vCPUs (Intel Xeon).", "HSE06 ground state, with core levels and field gradients, in VASP (154 atoms): 2,617 s on 16 vCPUs (AMD EPYC)."]}